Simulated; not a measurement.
{"material": "Hf0.5Zr0.5O2 with Al on 3.12% of the cation sites and P on 3.12% of the cation sites, stress-free", "series": ["Hf0.5Zr0.5O2 with 1 Al on cation sites and 1 X on cation sites, in a cell of 32 formula units, stress-free: the element X changes", "Fluorite oxides with 1 Al on cation sites and 1 P on cation sites, in a cell of 32 formula units, stress-free: the host changes", "Hf0.5Zr0.5O2 with 1 X on cation sites and 1 P on cation sites, in a cell of 32 formula units, stress-free: the element X changes", "Hf0.5Zr0.5O2 with n Al on cation sites and n P on cation sites, in a cell of 32 formula units, stress-free: the number n changes"], "method": "Plane-wave PAW DFT in our DFT code, with static nuclei, in a neutral periodic cell of 32 formula units, Hf15Zr15AlPO64. Structures were searched with the learned potential PET-MAD, which also proposed the steps, and relaxed on r²SCAN+rVV10's forces at the k-point (¼, ¼, ¼). Values in r²SCAN, PBEsol and LDA are each relaxed again in that functional, on its own lattice, and HSE06's are single points on the r²SCAN+rVV10 structures. Energies, gaps and charges are taken on four k-points that include Γ, after a search for lower electronic states, which also tries spin in the main method, and in the others if the gap is narrow. A gap is between the last filled and the first empty level there, a defect's included. The smooth cutoff is centred at 570 eV, or 510 eV in HSE06. The cell's edges are free and its angles held. The polar phase's long axis is a, its polar and spacer layers alternate along b, and its polar axis is c. Space groups are those of the pure oxides. The starting state was tested for a plateau by relaxing its atoms further, towards 0.001 eV/Å, and then its cell if they moved, and any fall of over 0.5 meV per formula unit was kept. The reversed states and any minimum on a route weren't tested so. The cations are in one fixed quasi-random arrangement. Coordinations are Hoppe's effective ones, with their weighted bond lengths. The dopants' and vacancies' sites aren't searched again in the reversed state, so it can differ in energy. Uniform reversal is a climbing elastic band on which the rows of anions along c are held in step, as is the ions' net shift along a and b. The atoms are otherwise free. A barrier is its top over the starting state. That top wasn't tested for a second unstable direction, so a lower way may lie beside it. The polarisation is half the charge that a reversal moves along c, by Berry phases. Those phases, and the images' and the reversed state's energies, are at (¼, ¼, ¼). The steepest slope is the field along c at which the band's own path would run downhill throughout. Nothing is relaxed in a field, so it only estimates the intrinsic coercive field. Real films switch by nuclei and moving walls, at lower fields. The free path holds no atoms, and its barrier depends on the cell's size. It was searched with PET-MAD, on which its way between the saddles rests. The other methods have only the saddle that is highest in the main one.", "known_errors": ["The checks against measurements give mean differences, for r²SCAN+rVV10 unless another method is named. Our marks were set beforehand. A value's is in brackets, and changes between compositions or stresses have to be within 50% of their size, with 80% going the right way.", "The polarisation by the tetragonal route, against spontaneous ones inferred from Y-doped HfO2 films: 12% off on 3 values (mark 20%). This met our marks.", "That polarisation, against √3 times the remanent one of (111) HfO2 films with Ce, Y or Zr: 2.1 times as large on 5 values (mark 20%); the changes are 46% off; 2 of 2 go the right way. This missed our marks. A remanent value counts only the part of a film that is polar and switches.", "The steepest slope of a uniform reversal's energy against its polarisation, on the route where it's least, against the coercive fields along c of (111) HfO2 films with Ce, Y or Zr: 7.7 times as large on 5 values (mark 50%). This missed our marks. Films switch by nuclei and moving walls.", "Barriers have no measured values. Other dopants weren't checked, nor the effects of vacancies or strain.", "VASP's r²SCAN+rVV10 differs by 4% on 22 barriers (of 74 meV per formula unit on average).", "In undoped crystals, on 24 barriers (of 106 meV per formula unit on average), the differences from the RPA are 5% for r²SCAN+rVV10, 7% for r²SCAN, 5% for PBEsol, 9% for LDA and 12% for HSE06.", "The free path is searched twice, the second time harder, and the lower sound one is kept. ", "Our DFT code warns that the Berry phases' mesh is coarse, but 2×2×4 k-points changed 15 polarisations by 0.3% at most.", "Another quasi-random arrangement of the dopants changed 48 uniform barriers by 11% on average, and 37 meV per formula unit at most."], "doubts": ["Some of these results are doubtful; see the notes after them."], "starting_state": {"r²SCAN+rVV10": {"a_b_c_A": [5.276, 5.038, 5.055], "volume_per_cation_site_A3": 33.59, "by_element": {"Al": {"coordination": 5.6, "bond_A": 1.961, "bader_charge_e": 2.6}, "Hf": {"coordination": 6.4, "bond_A": 2.119, "bader_charge_e": 2.73}, "Zr": {"coordination": 6.5, "bond_A": 2.135, "bader_charge_e": 2.69}, "P": {"coordination": 4.0, "bond_A": 1.554, "bader_charge_e": 3.86}, "O": {"coordination": 3.1, "bond_A": 2.083, "bader_charge_e": -1.37}}, "mean_anion_shifts_from_fluorite_A": {"tetragonal_along_a": 0.376, "polar_along_c": 0.242, "antipolar_along_c": 0.23}}, "gap_eV": {"r²SCAN+rVV10": 4.35, "HSE06": 5.49}}, "uniform_reversal": {"by the tetragonal structure": {"motion": "The threefold oxygens go back through their fluorite sites, and the same layers end polar.", "barrier_meV_per_formula_unit": {"r²SCAN+rVV10": 49.8, "r²SCAN": 51.7, "PBEsol": 44.2, "LDA": 41.8, "HSE06": 52.6}, "polarisation_uC_per_cm2": {"r²SCAN+rVV10": 44.7, "r²SCAN": 42.2, "PBEsol": 45.6, "LDA": 48.5}, "reversed_state's_energy_meV_per_formula_unit": {"r²SCAN+rVV10": 15.9, "r²SCAN": 16.2, "PBEsol": 15.4, "LDA": 15.5}, "r²SCAN+rVV10": {"tetragonal_minimum": "a distorted one, in which only 47% of the Hf and Zr that could have eight bonds keep them", "note": "A structure on the way lies below both polar states, so they're only metastable against it.", "anions'_mean_travel_against_the_cations_A": 0.48, "effective_charge_of_an_anion_over_that_travel_e": -1.95, "images": {"charge_switched_uC_per_cm2": [0.0, 5.6, 11.0, 15.2, 24.2, 32.6, 40.0, 42.7, 45.9, 50.0, 52.1, 56.7, 61.6, 67.0, 72.7, 78.0, 83.0, 88.1, 89.4], "energy_meV_per_formula_unit": [0.0, 4.3, 10.1, 11.4, 4.5, -5.2, -10.4, -5.3, 16.1, 49.9, 32.9, 35.1, 40.5, 43.2, 41.0, 33.9, 25.3, 19.8, 15.9], "largest_force_left_eV_per_A": 0.05}}, "top": {"r²SCAN+rVV10": {"a_b_c_A": [5.21, 5.073, 5.063], "volume_per_cation_site_A3": 33.45, "by_element": {"Al": {"coordination": 4.0, "bond_A": 1.83, "bader_charge_e": 2.59}, "Hf": {"coordination": 6.4, "bond_A": 2.12, "bader_charge_e": 2.73}, "Zr": {"coordination": 6.5, "bond_A": 2.146, "bader_charge_e": 2.69}, "P": {"coordination": 3.3, "bond_A": 1.558, "bader_charge_e": 3.73}, "O": {"coordination": 3.1, "bond_A": 2.089, "bader_charge_e": -1.37}}, "mean_anion_shifts_from_fluorite_A": {"tetragonal_along_a": 0.31, "polar_along_c": -0.023, "antipolar_along_c": -0.044}}, "gap_eV": {"r²SCAN+rVV10": 4.4, "HSE06": 5.55}}}, "with the layers changing roles": {"motion": "The spacer layers turn polar as the polar ones turn into spacers. Halfway is the Pbcn structure, or the tetragonal one where the antipolar shift vanishes.", "HSE06_along_the_band": {"about": "The r²SCAN+rVV10 top is image 5, where the start is 0. HSE06 was run on each inner image whose r²SCAN+rVV10 energy over the start is positive and exceeds 80% of HSE06's at that top, and its highest counts as its top. Its own path wasn't relaxed.", "energy_by_image_meV_per_formula_unit": {"2": 19.3, "3": 31.4, "5": 31.9, "6": 16.6, "7": 29.2, "8": 23.0, "9": 17.3}}, "another_way": "In r²SCAN+rVV10 this band keeps an antipolar shift halfway, as the Pbcn structure does. A second band to the same state, begun by the tetragonal structure, has a barrier of 36.5 meV per formula unit. So this route's other values aren't for the lowest way to that state. It's also under the other routes' barriers to reversal.", "polarisation_uC_per_cm2": {"r²SCAN+rVV10": 44.0, "r²SCAN": 41.5, "PBEsol": 45.0, "LDA": 48.0}, "reversed_state's_energy_meV_per_formula_unit": {"r²SCAN+rVV10": -14.0, "r²SCAN": -14.7, "PBEsol": -12.0, "LDA": -12.4}, "no_field": "In r²SCAN, PBEsol and LDA the band takes another way, or is too irregular for one.", "antipolar_shift_near_halfway_A": {"r²SCAN+rVV10": 0.36, "r²SCAN": 0.37, "PBEsol": 0.03, "LDA": 0.02}, "r²SCAN+rVV10": {"anions'_mean_travel_against_the_cations_A": 0.466, "effective_charge_of_an_anion_over_that_travel_e": -1.98, "images": {"charge_switched_uC_per_cm2": [0.0, 8.7, 17.9, 27.0, 35.6, 41.9, 47.7, 50.5, 56.2, 63.4, 71.2, 79.6, 88.0], "energy_meV_per_formula_unit": [0.0, 10.5, 34.9, 59.1, 73.5, 85.1, 58.4, 77.7, 62.0, 44.7, 19.1, -4.5, -14.0], "largest_force_left_eV_per_A": 0.07}}, "top": {"r²SCAN+rVV10": {"a_b_c_A": [5.688, 4.915, 5.171], "volume_per_cation_site_A3": 36.15, "by_element": {"Al": {"coordination": 5.9, "bond_A": 1.952, "bader_charge_e": 2.6}, "Hf": {"coordination": 5.7, "bond_A": 2.075, "bader_charge_e": 2.73}, "Zr": {"coordination": 5.7, "bond_A": 2.092, "bader_charge_e": 2.7}, "P": {"coordination": 4.0, "bond_A": 1.568, "bader_charge_e": 3.84}, "O": {"coordination": 2.7, "bond_A": 2.043, "bader_charge_e": -1.37}}, "mean_anion_shifts_from_fluorite_A": {"tetragonal_along_a": 0.58, "polar_along_c": 0.011, "antipolar_along_c": 0.361}}, "gap_eV": {"r²SCAN+rVV10": 4.56, "HSE06": 5.67}}}, "across the cation planes": {"motion": "The threefold oxygens go on through a plane of cations, by the Pbcm structure. That moves charge the opposite way to the other two routes.", "barrier_meV_per_formula_unit": {"r²SCAN+rVV10": 157.8, "r²SCAN": 171.2, "PBEsol": 156.8, "LDA": 153.4, "HSE06": 188.1}, "polarisation_uC_per_cm2": {"r²SCAN+rVV10": 76.4, "r²SCAN": 78.2, "PBEsol": 75.7, "LDA": 75.0}, "reversed_state's_energy_meV_per_formula_unit": {"r²SCAN+rVV10": -13.5, "r²SCAN": -14.3, "PBEsol": -11.6, "LDA": -11.7}, "r²SCAN+rVV10": {"anions'_mean_travel_against_the_cations_A": 0.796, "effective_charge_of_an_anion_over_that_travel_e": -2.01, "images": {"charge_switched_uC_per_cm2": [0.0, 7.9, 13.7, 26.7, 40.9, 57.6, 74.8, 95.1, 111.8, 125.1, 135.4, 143.8, 152.8], "energy_meV_per_formula_unit": [0.0, 15.5, 52.1, 95.7, 123.2, 145.9, 157.9, 143.4, 119.0, 86.2, 41.1, -2.0, -13.5], "largest_force_left_eV_per_A": 0.06}}, "top": {"r²SCAN+rVV10": {"a_b_c_A": [5.283, 4.955, 5.005], "volume_per_cation_site_A3": 32.75, "by_element": {"Al": {"coordination": 5.5, "bond_A": 1.971, "bader_charge_e": 2.59}, "Hf": {"coordination": 6.0, "bond_A": 2.108, "bader_charge_e": 2.71}, "Zr": {"coordination": 6.2, "bond_A": 2.129, "bader_charge_e": 2.68}, "P": {"coordination": 3.9, "bond_A": 1.55, "bader_charge_e": 3.84}, "O": {"coordination": 2.9, "bond_A": 2.066, "bader_charge_e": -1.36}}, "mean_anion_shifts_from_fluorite_A": {"tetragonal_along_a": 0.373, "polar_along_c": 0.626, "antipolar_along_c": 0.626}}, "gap_eV": {"r²SCAN+rVV10": 4.41, "HSE06": 5.5}}}}, "easiest_uniform_route": {"r²SCAN+rVV10": "with the layers changing roles", "note": "r²SCAN+rVV10 counts the second band with the layers changing roles. The other methods have only the first bands."}, "lowest_free_path_found": {"search": "PET-MAD relaxed 14 paths, towards 3 reversed states. The one that was kept, by its r²SCAN+rVV10 top, began as the route with the layers changing roles, taken as a moving front. It has 2 high summits in PET-MAD, of which r²SCAN+rVV10 refined 1. No path began from the second, lower band with the layers changing roles, which might have led to a lower one.", "barrier_meV_per_formula_unit": {"r²SCAN+rVV10": 6.1, "r²SCAN": 9.0, "PBEsol": 3.3, "HSE06": 10.9}, "r²SCAN+rVV10": {"barrier_eV_per_cell": 0.2, "barrier_over_the_lowest_uniform_one": 0.17, "rows_of_oxygen_at_the_top": {"under a fifth of the way": 0, "on their way": 1, "over four fifths of the way": 15}}, "top": {"r²SCAN+rVV10": {"a_b_c_A": [5.272, 5.023, 5.045], "volume_per_cation_site_A3": 33.4, "by_element": {"Al": {"coordination": 5.8, "bond_A": 1.955, "bader_charge_e": 2.6}, "Hf": {"coordination": 6.4, "bond_A": 2.116, "bader_charge_e": 2.73}, "Zr": {"coordination": 6.5, "bond_A": 2.134, "bader_charge_e": 2.69}, "P": {"coordination": 4.0, "bond_A": 1.625, "bader_charge_e": 3.69}, "O": {"coordination": 3.1, "bond_A": 2.087, "bader_charge_e": -1.37}}, "mean_anion_shifts_from_fluorite_A": {"tetragonal_along_a": 0.383, "polar_along_c": -0.225, "antipolar_along_c": 0.247}}, "gap_eV": {"r²SCAN+rVV10": 4.45, "HSE06": 5.59}}}, "changes": {"from": "Hf0.5Zr0.5O2, stress-free", "the barrier to uniform reversal by the tetragonal structure, in meV per formula unit": {"r²SCAN+rVV10": -12.4, "r²SCAN": -9.4, "PBEsol": -15.0, "LDA": -15.1, "HSE06": -6.8, "methods_agree_on_the_sign": "yes"}, "the barrier to uniform reversal with the layers changing roles, in meV per formula unit": {"methods_agree_on_the_sign": "yes among these, but there is no value in r²SCAN, PBEsol and LDA"}, "the barrier to uniform reversal across the cation planes, in meV per formula unit": {"r²SCAN+rVV10": 9.6, "r²SCAN": 9.4, "PBEsol": 4.4, "LDA": 5.1, "HSE06": 6.6, "methods_agree_on_the_sign": "yes"}, "the barrier on the lowest free path found, in meV per formula unit": {"r²SCAN+rVV10": -50.7, "r²SCAN": -52.4, "PBEsol": -53.0, "methods_agree_on_the_sign": "yes among these, but there is no value in LDA", "note": "The two paths lead to different reversed states, by different routes, which the methods can rank differently."}, "the polarisation that reverses by the tetragonal structure, in μC/cm²": {"r²SCAN+rVV10": -9.1, "r²SCAN": -9.8, "PBEsol": -8.9, "LDA": -8.2, "methods_agree_on_the_sign": "yes"}, "the polarisation that reverses across the cation planes, in μC/cm²": {"r²SCAN+rVV10": 9.1, "r²SCAN": 9.7, "PBEsol": 8.7, "LDA": 8.3, "methods_agree_on_the_sign": "yes"}}, "r²SCAN+rVV10_structure_at_the_top_by_the_tetragonal_structure": {"cell_A": [[10.419, 0.0, 0.0], [0.0, 10.145, 0.0], [0.0, 0.0, 10.125]], "fractional_positions": {"Al": "0.0202 0.9766 0.0279", "Hf": "0.0008 0.9983 0.5305; 0.0018 0.2264 0.7795; 0.9779 0.5020 0.5220; 0.0028 0.7439 0.2791; 0.2278 0.2481 0.5349; 0.2331 0.7353 0.5322; 0.4879 0.2705 0.2778; 0.4806 0.2691 0.7643; 0.5221 0.5214 0.0089; 0.5006 0.5337 0.4979; 0.5064 0.7691 0.2743; 0.7377 0.0270 0.7510; 0.7299 0.2527 0.9963; 0.7477 0.2512 0.4918; 0.7583 0.7639 0.0019", "Zr": "0.9965 0.2290 0.2553; 0.9834 0.4747 0.0071; 0.0133 0.7400 0.7934; 0.2585 0.0066 0.2763; 0.2564 0.9865 0.7735; 0.2478 0.2414 0.0173; 0.2542 0.5067 0.7941; 0.2608 0.7318 0.0451; 0.5086 0.0065 0.0162; 0.4986 0.0213 0.5154; 0.4961 0.7585 0.7486; 0.7617 0.9896 0.2492; 0.7593 0.5017 0.2624; 0.7406 0.5130 0.7529; 0.7609 0.7680 0.5182", "P": "0.2347 0.4437 0.2631", "O": "0.1605 0.1303 0.1577; 0.0969 0.1288 0.4068; 0.1399 0.1144 0.6576; 0.0973 0.0924 0.9119; 0.1055 0.3723 0.1361; 0.1486 0.3778 0.3695; 0.0655 0.3491 0.6141; 0.1341 0.3532 0.8819; 0.2117 0.5832 0.2117; 0.0921 0.6364 0.4254; 0.1371 0.6090 0.6693; 0.1172 0.6077 0.9314; 0.1034 0.8504 0.1333; 0.1645 0.8756 0.3930; 0.0989 0.8641 0.6453; 0.1835 0.8373 0.8814; 0.4157 0.1420 0.1350; 0.3434 0.1641 0.3883; 0.3886 0.1347 0.6353; 0.3438 0.1346 0.8828; 0.3288 0.3646 0.1752; 0.3695 0.4281 0.3883; 0.3138 0.3585 0.6788; 0.3916 0.3838 0.9253; 0.4329 0.6481 0.1314; 0.3828 0.6873 0.4112; 0.3817 0.6192 0.6472; 0.3683 0.6376 0.8952; 0.3501 0.8924 0.1217; 0.4253 0.9325 0.3546; 0.3522 0.8787 0.6209; 0.4248 0.9006 0.8645; 0.6688 0.1124 0.1215; 0.6006 0.1392 0.3832; 0.6375 0.1580 0.6348; 0.5913 0.1415 0.8816; 0.5904 0.3704 0.1335; 0.6317 0.3847 0.3888; 0.5592 0.4116 0.6489; 0.6402 0.3915 0.8828; 0.6873 0.6036 0.1091; 0.6153 0.6276 0.3633; 0.6373 0.6494 0.6247; 0.6129 0.6473 0.8769; 0.6092 0.8687 0.1275; 0.6584 0.8784 0.3861; 0.6033 0.9001 0.6366; 0.6725 0.8988 0.8865; 0.9266 0.0736 0.1418; 0.8488 0.1278 0.3735; 0.8891 0.1423 0.6281; 0.8452 0.1369 0.8797; 0.8533 0.3473 0.1195; 0.8967 0.3749 0.3711; 0.8086 0.4104 0.5983; 0.8879 0.3810 0.8509; 0.9402 0.5882 0.1660; 0.8510 0.6289 0.3960; 0.8931 0.6398 0.6494; 0.8636 0.6246 0.8968; 0.8470 0.8281 0.1668; 0.9113 0.8778 0.3994; 0.8516 0.8966 0.6464; 0.9282 0.8701 0.9211"}}, "notes_on_the_results": {"doubts": ["In r²SCAN the band with the layers changing roles ended with a whole force of 0.82 eV/Å on its highest image (a band's largest force left counts only the part across it, for an image that isn't climbing), so its top (57.2 meV per formula unit) isn't counted as this route's barrier.", "In PBEsol the band with the layers changing roles settled on another way than in r²SCAN+rVV10, so its top (23.9 meV per formula unit) isn't counted as this route's barrier.", "In LDA the band with the layers changing roles settled on another way than in r²SCAN+rVV10, so its top (22.5 meV per formula unit) isn't counted as this route's barrier.", "In r²SCAN+rVV10 the band with the layers changing roles turns sharply at its highest image, which thus wasn't climbing when the band ended. So that barrier is only that image's height, and may be no saddle's.", "The structure found as the free path's top lies no higher than an end of its path in LDA (-0.4 meV per formula unit), so it's no top there, and isn't given as a barrier.", "The free path's top lies at 1.19 eV a cell in PET-MAD and 0.20 in r²SCAN+rVV10, where an atom has moved 0.52 Å from the path. So the search is a poor guide here, and it wasn't tested that this saddle still joins the two states."]}, "run_times": ["tighter r²SCAN+rVV10 relaxations of the phases in our DFT code, 12 runs (96 atoms): 69 to 117 s each on 8 vCPUs (AMD EPYC 9755).", "one route's r²SCAN+rVV10 relaxations and elastic bands in our DFT code, with starts and steps from PET-MAD, 5 runs (96 atoms): 1,016 to 3,110 s each on 8 vCPUs (AMD EPYC 9755).", "a search for paths with PET-MAD, and its r²SCAN+rVV10 saddles in our DFT code, 2 runs (96 atoms): 1,888 to 3,011 s each on 16 vCPUs (AMD EPYC 9755).", "r²SCAN+rVV10 single points in our DFT code, with a search for lower electronic states and Bader charges (96 atoms): 2,318 s on 8 vCPUs (AMD EPYC 9755).", "the phases, bands and saddle relaxed again in r²SCAN, in our DFT code, with steps from PET-MAD (96 atoms): 3,120 s on 8 vCPUs (AMD EPYC 9755).", "tighter r²SCAN relaxations of the phases in our DFT code (96 atoms): 347 s on 8 vCPUs (AMD EPYC 9755).", "r²SCAN single points in our DFT code, with a search for lower electronic states (96 atoms): 824 s on 8 vCPUs (AMD EPYC 9755).", "the phases, bands and saddle relaxed again in PBEsol, in our DFT code, with steps from PET-MAD (96 atoms): 6,696 s on 8 vCPUs (AMD EPYC 9755).", "tighter PBEsol relaxations of the phases in our DFT code (96 atoms): 207 s on 8 vCPUs (AMD EPYC 9755).", "PBEsol single points in our DFT code, with a search for lower electronic states (96 atoms): 220 s on 8 vCPUs (AMD EPYC 9755).", "the phases, bands and saddle relaxed again in LDA, in our DFT code, with steps from PET-MAD (96 atoms): 5,575 s on 8 vCPUs (AMD EPYC 9755).", "tighter LDA relaxations of the phases in our DFT code (96 atoms): 181 s on 8 vCPUs (AMD EPYC 9755).", "LDA single points in our DFT code, with a search for lower electronic states (96 atoms): 247 s on 8 vCPUs (AMD EPYC 9755).", "HSE06 single points in our DFT code, with a search for lower electronic states, 2 runs (96 atoms): 67 to 75 s each on one H100.", "r²SCAN+rVV10 single points in our DFT code, with a search for lower electronic states and Berry phases (96 atoms): 3,661 s on 8 vCPUs (AMD EPYC 9755).", "r²SCAN single points in our DFT code, with a search for lower electronic states and Berry phases (96 atoms): 3,515 s on 8 vCPUs (AMD EPYC 9755).", "PBEsol single points in our DFT code, with a search for lower electronic states and Berry phases (96 atoms): 925 s on 8 vCPUs (AMD EPYC 9755).", "LDA single points in our DFT code, with a search for lower electronic states and Berry phases (96 atoms): 760 s on 8 vCPUs (AMD EPYC 9755).", "r²SCAN+rVV10 single points in our DFT code, with a search for lower electronic states, 3 runs (96 atoms): 211 to 252 s each on 8 vCPUs (AMD EPYC 9755)."]}